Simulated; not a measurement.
{"material": "amorphous In₆₁Sn₃₉ oxide", "family": "amorphous oxide semiconductors", "design": {"base": "In", "second": "Sn", "second_percent": 39, "third": null, "third_percent": 0, "fourth": null, "fourth_percent": 0}, "nominal_atomic_percent": {"In": 22.63, "O": 62.89, "Sn": 14.47}, "method": "One cell of this glass, which learned potentials quenched from the melt and DFT then relaxed. One cell's values scatter about the glass's. Springs kept the hot anions from pairing. So fast a quench leaves more disorder than a real glass has, and the composition may really crystallise or unmix. VASP then calculated the cells in r²SCAN+rVV10 at one k-point, without spin. A cell counts as relaxed if no force is over 0.15 eV/Å. A learned potential proposes how the ions follow a strain or a field, and directions in which it slides are pinned. That can leave one cell's modulus a fifth too high. The moduli are Voigt's averages, an upper bound. Neighbours are counted within 1.32 times the cation's usual distance to its three nearest anions, and their means are over the cations. The mean bond length averages each kind of bond's median. The formation energy is from the elements' crystals and molecules, whose runs had their own cutoff and k-meshes, with no correction. The electrons' responses are plain r²SCAN's. ε∞ is from our DFT code, by perturbation theory on a 3×3×3 mesh, with the cells as VASP had relaxed them. The ions' part of κ is VASP's, with Born charges from a finite field at one k-point. The spectrum is VASP's, of independent electrons on a 3×3×3 mesh, with the empty bands raised by HSE06's shift. Tauc's line is fitted where α is 30,000 to 200,000 per cm, and no gap is given where it ends well below the cells' lowest transitions. The index is at 633 nm, from our DFT code's ε∞, with that spectrum's dispersion.", "check_against_measurements": {"summary": "Against measurements on dense films and bulk glasses of oxides and oxynitrides, this method's mean error, and its root-mean-square error in a change, were: density 1% low and 5% (45 cases); Young's modulus 18% low and 21% (29 cases); index 1% high and 3% (34 cases); dielectric constant κ 3% low and 37% (76 cases); Tauc gap 13% low and 23% (31 cases, and 1 with no value). Over amorphous materials of all sorts, they were 1% high and 2% for 50 bond lengths, and 1% high and 13% for 53 coordination numbers. No formation energy or thermal conductivity was compared. Those cases had ε∞ from VASP's finite field at one k-point, so the index and κ with our DFT code's ε∞ haven't been compared with measurements.", "properties": {"density": {"bar": "met", "least_change_taken_as_resolved": "12%"}, "Young's modulus": {"bar": "missed, with an error in a change of 21% (23% among films), against a bar of 11% and 64% for predicting no change", "least_change_taken_as_resolved": "26%"}, "refractive index": {"bar": "missed, with an error in a change of 4.1% among films, against a bar of 3.5% and 19% for predicting no change", "least_change_taken_as_resolved": "7%"}, "dielectric constant κ": {"bar": "missed, with an error in a change of 37% (45% among films), against a bar of 15% and 90% for predicting no change", "least_change_taken_as_resolved": "57%"}, "mean bond length": {"bar": "missed, with an error in a change of 2.7% among films, against a bar of 2% and 22% for predicting no change", "least_change_taken_as_resolved": "4%"}, "mean coordination number": {"bar": "missed, with an error in a change of 13% (15% among films), against a bar of 10% and 69% for predicting no change", "least_change_taken_as_resolved": "17%"}}}, "atoms_in_the_cell": {"In": 22, "O": 61, "Sn": 14}, "density_g_per_cm3": 6.736, "youngs_modulus_gpa": 118.85, "mean_coordination": 5.722, "mean_bond_length_angstrom": 2.128, "formation_energy_ev_per_atom": -1.786, "static_dielectric_constant": 14.892, "refractive_index": 2.161, "bulk_modulus_gpa": 117.432, "shear_modulus_gpa": 44.636, "electronic_dielectric_constant": 4.381, "hse06_gap_between_levels_at_gamma_ev": 1.972, "failures": [], "structure_from_the_learned_potential": {"cubic_cell_side_angstrom": 10.85, "positions_angstrom": {"In": [[10.521, 9.639, 6.654], [8.91, 2.548, 8.965], [1.351, 3.691, 7.862], [4.549, 2.779, 10.293], [3.099, 9.594, 1.274], [3.2, 0.477, 7.425], [9.696, 0.05, 1.318], [7.27, 7.602, 6.725], [7.148, 5.296, 9.767], [4.705, 0.456, 4.164], [9.799, 7.837, 3.864], [8.081, 7.311, 1.13], [4.186, 7.654, 4.228], [5.28, 8.709, 9.204], [9.162, 4.485, 6.243], [6.931, 5.33, 3.799], [8.507, 9.367, 9.496], [1.203, 6.771, 6.017], [7.752, 0.155, 6.876], [4.451, 6.347, 1.189], [1.658, 10.12, 4.1], [5.707, 2.693, 7.161]], "O": [[8.631, 1.619, 2.405], [1.807, 9.006, 10.542], [5.978, 8.312, 5.128], [3.501, 2.917, 3.454], [9.942, 1.301, 10.224], [4.534, 10.179, 10.703], [1.327, 8.975, 2.346], [3.542, 9.404, 8.148], [4.492, 1.665, 8.595], [10.262, 6.687, 2.082], [10.316, 2.803, 7.215], [8.481, 4.643, 2.404], [10.439, 5.933, 4.656], [3.251, 0.38, 2.603], [7.25, 1.652, 8.169], [9.429, 0.813, 5.427], [9.047, 9.649, 2.937], [6.007, 10.28, 2.702], [2.608, 2.396, 0.369], [6.804, 9.438, 7.953], [5.598, 4.154, 8.937], [2.144, 6.351, 1.252], [1.306, 0.195, 6.162], [3.526, 9.575, 4.77], [0.691, 8.138, 7.695], [0.883, 1.23, 3.758], [1.701, 1.596, 8.431], [4.564, 4.433, 6.435], [4.294, 8.116, 2.176], [7.497, 3.08, 5.92], [2.603, 6.201, 4.614], [0.524, 8.573, 5.023], [0.963, 3.833, 1.992], [6.045, 6.74, 8.261], [6.877, 0.352, 4.916], [3.937, 4.458, 0.624], [7.753, 5.881, 5.612], [0.161, 5.43, 7.267], [9.794, 8.82, 0.347], [8.691, 4.695, 8.326], [4.894, 5.628, 3.652], [7.978, 0.116, 0.058], [9.897, 3.312, 4.463], [3.949, 7.077, 9.834], [2.87, 4.466, 9.043], [8.619, 8.886, 5.543], [4.418, 1.399, 5.948], [2.937, 6.742, 7.344], [5.808, 1.831, 0.886], [6.624, 3.131, 3.388], [0.862, 6.556, 9.911], [8.907, 6.225, 10.464], [1.809, 3.429, 5.789], [7.865, 3.455, 10.578], [0.511, 3.709, 9.956], [7.683, 7.397, 3.163], [6.459, 5.878, 0.859], [8.907, 7.716, 8.119], [6.822, 8.652, 10.79], [9.431, 10.578, 8.063], [0.873, 0.71, 1.182]], "Sn": [[2.074, 2.045, 2.346], [0.659, 7.748, 0.859], [8.125, 1.998, 4.355], [2.292, 7.978, 8.873], [3.476, 4.385, 4.744], [6.208, 10.647, 0.757], [1.971, 4.692, 0.13], [7.412, 2.987, 1.534], [7.301, 9.34, 3.97], [0.979, 1.665, 10.241], [4.343, 5.59, 8.182], [0.317, 1.929, 5.559], [10.025, 6.256, 8.83], [10.375, 4.777, 3.006]]}}, "structure_relaxed_by_dft": {"cubic_cell_side_angstrom": 10.838, "positions_angstrom": {"In": [[10.529, 9.659, 6.646], [8.89, 2.521, 8.954], [1.345, 3.68, 7.843], [4.568, 2.762, 10.296], [3.074, 9.618, 1.26], [3.206, 0.489, 7.403], [9.702, 0.04, 1.325], [7.265, 7.587, 6.724], [7.135, 5.284, 9.76], [4.716, 0.466, 4.154], [9.814, 7.846, 3.856], [8.085, 7.296, 1.128], [4.166, 7.656, 4.222], [5.274, 8.7, 9.197], [9.145, 4.478, 6.239], [6.919, 5.34, 3.783], [8.503, 9.347, 9.487], [1.194, 6.766, 6.017], [7.744, 0.143, 6.868], [4.448, 6.35, 1.197], [1.67, 10.12, 4.097], [5.703, 2.7, 7.151]], "O": [[8.61, 1.608, 2.396], [1.792, 9.008, 10.518], [5.967, 8.288, 5.126], [3.494, 2.927, 3.443], [9.928, 1.318, 10.247], [4.533, 10.174, 10.685], [1.302, 8.972, 2.349], [3.535, 9.409, 8.144], [4.471, 1.68, 8.579], [10.259, 6.675, 2.085], [10.3, 2.791, 7.198], [8.476, 4.635, 2.399], [10.417, 5.928, 4.665], [3.268, 0.398, 2.593], [7.226, 1.635, 8.162], [9.426, 0.8, 5.418], [9.036, 9.646, 2.941], [6.013, 10.254, 2.7], [2.611, 2.404, 0.358], [6.802, 9.42, 7.945], [5.582, 4.151, 8.924], [2.141, 6.34, 1.265], [1.317, 0.215, 6.147], [3.538, 9.583, 4.773], [0.68, 8.144, 7.687], [0.879, 1.24, 3.73], [1.687, 1.58, 8.417], [4.55, 4.44, 6.425], [4.257, 8.129, 2.17], [7.486, 3.075, 5.91], [2.578, 6.198, 4.596], [0.539, 8.576, 5.023], [0.965, 3.832, 1.986], [6.035, 6.734, 8.256], [6.873, 0.346, 4.905], [3.948, 4.456, 0.619], [7.73, 5.864, 5.611], [0.161, 5.42, 7.268], [9.782, 8.792, 0.348], [8.671, 4.668, 8.322], [4.879, 5.633, 3.635], [7.981, 0.105, 0.053], [9.877, 3.306, 4.445], [3.932, 7.071, 9.819], [2.85, 4.484, 9.019], [8.617, 8.876, 5.554], [4.415, 1.423, 5.926], [2.942, 6.752, 7.316], [5.802, 1.804, 0.905], [6.602, 3.126, 3.39], [0.87, 6.548, 9.898], [8.922, 6.152, 10.495], [1.804, 3.435, 5.763], [7.81, 3.422, 10.554], [0.51, 3.71, 9.946], [7.689, 7.384, 3.165], [6.455, 5.865, 0.874], [8.884, 7.669, 8.149], [6.811, 8.62, 10.776], [9.427, 10.57, 8.069], [0.906, 0.676, 1.168]], "Sn": [[2.083, 2.051, 2.331], [0.666, 7.733, 0.858], [8.113, 1.991, 4.347], [2.285, 7.981, 8.852], [3.47, 4.392, 4.73], [6.212, 10.615, 0.759], [1.985, 4.695, 0.118], [7.391, 2.984, 1.54], [7.293, 9.314, 3.975], [0.98, 1.662, 10.23], [4.333, 5.589, 8.172], [0.315, 1.936, 5.533], [10.012, 6.211, 8.845], [10.369, 4.78, 3.004]]}}, "run_times": ["r²SCAN response to a field in our DFT code, 4 runs (97 atoms): 27 to 28 s each on one H100."]}